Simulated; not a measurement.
{"formula": "Na2(H2SeO3)(SeO4)·H2O", "space_group": "Cmc2_1", "property": "elastic stiffness", "method": {"name": "r²SCAN, from the stresses under small strains with the atoms relaxed, at 0 K", "program": "dft", "known_error": "In our tests of r²SCAN on semiconductors and insulators without moments, the bulk modulus was typically 6% from the measured one (167 crystals), and the shear modulus 4%, mostly too high (57)."}, "notes": ["The remaining notes are on the crystal's structure and ground state.", "The gap in r²SCAN is typically 20 to 30% too narrow, by our tests."], "caution": "Some of these results are doubtful; see the notes after them.", "values": {"bulk_modulus_GPa": null, "shear_modulus_GPa": null, "young_modulus_GPa": null, "poisson_ratio": null, "elastically_stable": null, "elastic_constants_GPa": null, "density_g_per_cm3": 3.06}, "structure": {"cell": {"a": 6.868, "b": 11.12, "c": 9.557}, "sites": [["Na", "8b", 0.2377, 0.1708, 0], ["H", "4a", 0, 0.1733, 0.244], ["H", "4a", 0, 0.3087, 0.2228], ["H", "8b", 0.2309, 0.4173, 0.9797], ["Se", "4a", 0, 0.093, 0.6761], ["Se", "4a", 0, 0.44, 0.805], ["O", "4a", 0, 0.0987, 0.8466], ["O", "4a", 0, 0.2282, 0.6066], ["O", "4a", 0, 0.2333, 0.1709], ["O", "4a", 0, 0.4244, 0.3762], ["O", "8b", 0.1966, 0.0198, 0.6213], ["O", "8b", 0.1942, 0.3691, 0.894]], "relaxed_in": "r²SCAN", "starting_structure": "a calculated one from the Materials Project"}, "ground_state": {"method": "r²SCAN", "program": "dft", "energy_above_hull_meV_per_atom": 0, "magnetic_order": "none"}, "notes_on_the_results": {"notes": ["A strain of about 1% moves atoms by up to 0.40 Å, too far for the stresses to be taken as linear in it, so there are no reliable elastic constants. The crystal is very soft along that motion, or unstable. Atoms of the site H1, counting that element's sites in the structure's order, move furthest, one of them roughly along a, under the strain ε₃ = −1%, ε₆ = +1.5% (x along a and y in the plane of a and b).", "A linear fit to the stresses all the same gives, in GPa, C₁₁ = 46.7, C₁₂ = 11.6, C₁₃ = 25.8, C₂₂ = 68.7, C₂₃ = 18.7, C₃₃ = 49.9, C₄₄ = 20.4, C₅₅ = 11.2, C₆₆ = 8.8 (atoms relaxed under strains of about 1%, x along a and y in the plane of a and b). Hill's mean of those gives a bulk modulus of 30.6 GPa and a shear modulus of 14.2 GPa. These numbers may be far off, and don't count as results."]}, "run_times": {"this_property": ["r²SCAN relaxation in a fixed cell for the elastic constants, 6 runs (32 atoms, 48 k-points): from 1.7 min to 3.6 min (both of those: 14 steps) on 16 vCPUs, summing to 14 min."]}}